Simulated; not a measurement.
{"material": "Pm-3m TiIr₃(110) on R-3c Ni₃C(10-14)", "family": "joints between two conductors", "design": {"substrate": "Ni3C", "film": "TiIr3", "fit": 1}, "method": "One abrupt interface between two stoichiometric slabs in vacuum, at 0 K, with the film strained to the substrate. Indices are on the axes of each space group's standard setting. Each crystal was relaxed beforehand in r²SCAN+rVV10 in VASP. The learned potential PET-MAD ranked its faces and endings, and with D3 chose the arrangement, and but for magnetic metals and some other magnets set the film's thinning and inner displacements and each slab's far face, which DFT holds as they are. r²SCAN+rVV10 in our DFT code (PAW, 480 eV, dipole correction) relaxed up to 6 Å on each side of the interface, and the same atoms of each slab alone, for up to three pairs of endings. The values are those of the pair with the highest work of separation less the cost of its two cuts, which is the potential's less what the bare slabs gain in DFT.", "check_against_measurements": {"summary": "The works were compared with published values for 30 pairs. The 6 pairs of solid elements, whose values rest on estimated surface energies, were 0.27 J/m² off (root mean square), but the 24 of a metal on a carbide, nitride or boride, mostly measured as liquid drops and then raised by 28% (the median by which the solid metals' calculated surface energies exceed their liquids' measured surface tensions), were 1.3 J/m² too high on average, and their differences hardly beat predicting none (1.15 against 1.26 J/m²). The work functions of 41 faces, nearly all of elements, were 0.31 eV off, and 0.11 eV too low on average. Works between other compounds, and the distance, are unchecked. About a fifth of the library was added after this comparison: most of its magnets, ordered alloys and semimetals, every crystal of over 24 atoms, and those with Pr, Nd or a noble gas.", "properties": {"work of separation": {"bar": "missed, with an error in a change of 1.18 J/m², against a bar of 0.45 and 1.44 for predicting no change", "least_change_taken_as_resolved": "1.45 J/m²"}, "contact potential": {"bar": "missed, with an error in a change of 0.41 eV, against a bar of 0.30 and 0.82 for predicting no change", "least_change_taken_as_resolved": "0.45 eV"}}}, "warnings": ["Nothing tests how far the two crystals would react in time, or whether this interface could be grown. Other faces, endings or oxygen contents can give very different values."], "substrate": {"formula": "Ni3C", "space_group": "R-3c", "lattice_lengths_A": [4.548, 4.548, 12.779], "face": "(10-14)", "cells_in_the_ending": 1, "outer_planes_before_relaxing": "Ni₂, Ni₂C₂ at 0.8 Å, Ni₂ at 1.6 Å, Ni₂ at 2.5 Å", "on_the_relaxed_bare_face": "each element's outermost atom lies at a depth of 0.0 Å for Ni and 0.5 Å for C", "bare_work_function_eV": 4.8}, "film": {"formula": "TiIr3", "space_group": "Pm-3m", "lattice_lengths_A": [3.841, 3.841, 3.841], "face": "(110)", "cells_in_the_ending": 1, "outer_planes_before_relaxing": "Ir₂, TiIr at 1.4 Å, Ir₂ at 2.7 Å", "on_the_relaxed_bare_face": "each element's outermost atom lies at a depth of 0.0 Å for Ir and 1.3 Å for Ti", "note": "The lattice lengths are the unstrained crystal's, and the bare levels the strained film's.", "bare_work_function_eV": 4.77}, "fit": "3 cells of TiIr₃(110) on 2 of Ni₃C(10-14), with [1-11] along [20-2-1], in 61.5 Å² and 140 atoms; the film is strained by +1.6% and −3.3% in the plane and +0.9% along its normal", "values": {"work_of_separation_J_per_m2": 4.9, "shortest_distance_across_A": 2.01, "contact_potential_eV": -0.03}, "standard_errors": {"work_of_separation_J_per_m2": 0.08, "contact_potential_eV": 0.22, "shortest_distance_across_A": 0.19}, "definitions": {"work_of_separation_J_per_m2": "The energy to part the interface into two relaxed slabs, with the film still strained.", "shortest_distance_across_A": "The shortest distance between an atom of the substrate and one of the film.", "contact_potential_eV": "The film's work function less the substrate's, on the bare faces that join.", "standard_errors": "Rough allowances for tied endings, a field in a slab, charge in r²SCAN's bands or a semimetal's gap on the k-mesh. They aren't statistical, and leave out the method's own error."}, "search": ["the learned potential PET-MAD, with D3's dispersion, relaxed 48 placings of 6 pairs of endings, and has a work of separation of 5.25 J/m² for this one", "Ni₃C ends, before relaxing and in one cell of its face, in Ni₂, Ni₂C₂ at 0.8 Å, Ni₂ at 1.6 Å, Ni₂ at 2.5 Å", "TiIr₃ ends, before relaxing and in one cell of its face, in Ir₂, TiIr at 1.4 Å, Ir₂ at 2.7 Å"], "other_endings": ["in the same DFT with Ni₃C ending in Ni₂, Ni₂ at 0.9 Å, Ni₂C₂ at 1.7 Å, Ni₂ at 2.5 Å, which ranks 0.04 J/m² behind: contact potential +0.41 eV and work of separation 5.05 J/m², with a bare work function of 4.35 eV for Ni₃C and Ir–Ni nearest across (its joined cell's furthest atom, of Ni, moved 0.33 Å)", "in the same DFT with Ni₃C ending in Ni₂, Ni₂ at 0.9 Å, Ni₂C₂ at 1.7 Å, Ni₂ at 2.5 Å and TiIr₃ ending in TiIr, Ir₂ at 1.4 Å, TiIr at 2.7 Å, which ranks 0.32 J/m² behind: contact potential −0.01 eV and work of separation 4.78 J/m², with a bare work function of 4.35 eV for Ni₃C, a bare work function of 4.35 eV for TiIr₃ and Ir–Ni nearest across (its joined cell's furthest atom, of Ni, moved 0.38 Å)", "another pair of endings ties with the first, in this ranking or in the potential's alone, so its values could have come first"], "bonding": "shortest distance across 2.01 Å (Ir–C, the film's atom first); contacts within 1.17 times their covalent radii and 0.7 Å of both atoms' shortest: Ir–C 6.5 per nm² at 2.01–2.11 Å, Ir–Ni 37.4 per nm² at 2.38–2.96 Å, Ti–Ni 3.3 per nm² at 2.67–2.76 Å", "structure": {"cell_A": [[0.0, 6.762, 0.0], [-9.096, 0.0, 0.0], [0.0, 0.0, 38.4]], "symbols": "Ni Ni Ni Ni C C Ni Ni Ni Ni Ni Ni C C Ni Ni Ni Ni Ni Ni C C Ni Ni Ni Ni Ni Ni C C Ni Ni Ni Ni Ni Ni C C Ni Ni Ni Ni Ni Ni C C Ni Ni Ni Ni Ni Ni C C Ni Ni Ni Ni Ni Ni C C Ni Ni Ni Ni Ni Ni C C Ni Ni Ni Ni Ni Ni C C Ni Ni Ti Ir Ir Ir Ti Ir Ir Ir Ti Ir Ir Ir Ti Ir Ir Ir Ti Ir Ir Ir Ti Ir Ir Ir Ti Ir Ir Ir Ti Ir Ir Ir Ti Ir Ir Ir Ti Ir Ir Ir Ti Ir Ir Ir Ti Ir Ir Ir Ti Ir Ir Ir Ti Ir Ir Ir Ti Ir Ir Ir", "substrate_atoms": 80, "positions_from_the_learned_potential_A": [[-2.96, 2.01, 6.89], [-1.58, 5.39, 6.89], [-3.8, 6.41, 7.5], [-0.74, 3.03, 7.5], [-0.0, 4.72, 7.37], [-9.09, 1.34, 7.37], [-1.5, 0.65, 8.22], [-3.05, 4.03, 8.22], [-0.7, 5.04, 9.15], [-3.84, 1.66, 9.14], [-1.5, 2.68, 9.92], [-3.05, 6.06, 9.92], [-2.28, 0.99, 9.9], [-2.27, 4.37, 9.9], [-3.8, 3.67, 10.72], [-0.75, 0.28, 10.72], [-3.01, 1.34, 11.58], [-1.53, 4.72, 11.58], [-3.76, 5.72, 12.39], [-0.79, 2.33, 12.39], [0.0, 4.03, 12.39], [0.0, 0.64, 12.39], [-1.52, 6.72, 13.21], [-3.03, 3.3, 13.16], [-0.74, 4.4, 14.05], [-3.8, 0.97, 14.07], [-1.5, 1.97, 14.84], [-3.03, 5.37, 14.76], [-2.27, 0.29, 14.93], [-2.29, 3.66, 14.82], [-3.81, 2.92, 15.63], [-0.71, 6.44, 15.71], [-2.99, 0.67, 16.66], [-1.5, 4.0, 16.45], [-3.74, 4.99, 17.0], [-0.73, 1.57, 17.35], [-4.58, 3.33, 17.31], [-4.45, 6.63, 17.54], [-1.53, 5.82, 18.07], [-2.97, 2.93, 18.04], [-7.51, 2.01, 6.89], [-6.13, 5.39, 6.89], [-8.35, 6.41, 7.5], [-5.29, 3.03, 7.5], [-4.55, 4.72, 7.37], [-4.54, 1.34, 7.37], [-6.04, 0.65, 8.22], [-7.6, 4.03, 8.22], [-5.25, 5.04, 9.15], [-8.39, 1.66, 9.14], [-6.05, 2.68, 9.92], [-7.59, 6.06, 9.92], [-6.83, 0.99, 9.9], [-6.82, 4.37, 9.9], [-8.34, 3.67, 10.72], [-5.3, 0.28, 10.72], [-7.56, 1.34, 11.58], [-6.08, 4.72, 11.58], [-8.3, 5.72, 12.39], [-5.34, 2.33, 12.39], [-4.55, 4.03, 12.39], [-4.55, 0.64, 12.39], [-6.07, 6.73, 13.22], [-7.57, 3.3, 13.16], [-5.29, 4.4, 14.05], [-8.34, 0.97, 14.07], [-6.04, 1.98, 14.87], [-7.58, 5.37, 14.75], [-6.82, 0.3, 14.93], [-6.83, 3.66, 14.82], [-8.36, 2.93, 15.61], [-5.26, 6.46, 15.74], [-7.54, 0.67, 16.65], [-6.04, 4.04, 16.45], [-8.31, 4.99, 16.99], [-5.26, 1.58, 17.43], [-0.02, 3.32, 17.31], [-9.03, 6.64, 17.52], [-6.08, 5.86, 18.06], [-7.49, 2.94, 18.01], [-1.5, 5.73, 31.44], [-3.02, 3.47, 31.51], [-2.25, 1.22, 30.29], [-3.79, 5.73, 30.29], [-3.02, 3.47, 28.87], [-1.5, 5.73, 28.9], [-3.77, 5.73, 27.51], [-2.26, 1.22, 27.51], [-1.5, 5.73, 26.15], [-3.02, 3.47, 26.15], [-2.26, 1.22, 24.78], [-3.78, 5.73, 24.78], [-3.02, 3.48, 23.38], [-1.51, 5.73, 23.42], [-3.78, 5.73, 22.05], [-2.26, 1.23, 22.06], [-1.49, 5.68, 20.73], [-3.01, 3.48, 20.61], [-2.22, 1.14, 19.41], [-3.78, 5.81, 19.35], [-4.53, 1.22, 31.44], [-6.05, 5.73, 31.51], [-5.28, 3.47, 30.29], [-6.82, 1.22, 30.29], [-6.05, 5.73, 28.87], [-4.54, 1.22, 28.9], [-6.8, 1.22, 27.51], [-5.3, 3.47, 27.51], [-4.54, 1.22, 26.15], [-6.05, 5.73, 26.15], [-5.29, 3.47, 24.78], [-6.81, 1.22, 24.78], [-6.05, 5.72, 23.4], [-4.53, 1.22, 23.41], [-6.8, 1.22, 22.07], [-5.28, 3.47, 22.04], [-4.54, 1.25, 20.66], [-6.07, 5.67, 20.66], [-5.31, 3.53, 19.22], [-6.77, 1.17, 19.42], [-7.56, 3.47, 31.44], [-9.08, 1.22, 31.51], [-8.31, 5.73, 30.29], [-0.75, 3.48, 30.29], [-9.08, 1.22, 28.87], [-7.57, 3.48, 28.9], [-0.74, 3.48, 27.51], [-8.33, 5.73, 27.51], [-7.57, 3.47, 26.15], [-9.08, 1.22, 26.15], [-8.33, 5.73, 24.78], [-0.74, 3.47, 24.78], [-9.08, 1.22, 23.38], [-7.56, 3.47, 23.4], [-0.75, 3.48, 22.04], [-8.32, 5.73, 22.06], [-7.57, 3.48, 20.68], [-9.08, 1.26, 20.69], [-8.37, 5.86, 19.32], [-0.7, 3.46, 19.21]], "relaxed_positions_A": [[-2.96, 2.01, 6.89], [-1.58, 5.39, 6.89], [-3.8, 6.41, 7.5], [-0.74, 3.03, 7.5], [-0.0, 4.72, 7.37], [-9.09, 1.34, 7.37], [-1.5, 0.65, 8.22], [-3.05, 4.03, 8.22], [-0.7, 5.04, 9.15], [-3.84, 1.66, 9.14], [-1.5, 2.68, 9.92], [-3.05, 6.06, 9.92], [-2.28, 0.99, 9.9], [-2.27, 4.37, 9.9], [-3.8, 3.67, 10.72], [-0.75, 0.28, 10.72], [-3.01, 1.34, 11.58], [-1.53, 4.72, 11.58], [-3.76, 5.72, 12.39], [-0.79, 2.33, 12.39], [0.0, 4.03, 12.39], [0.0, 0.64, 12.39], [-1.53, 6.73, 13.21], [-3.03, 3.29, 13.17], [-0.75, 4.4, 14.05], [-3.8, 0.96, 14.08], [-1.49, 1.97, 14.84], [-3.04, 5.36, 14.76], [-2.28, 0.28, 14.93], [-2.29, 3.65, 14.82], [-3.81, 2.93, 15.63], [-0.7, 6.44, 15.69], [-2.98, 0.69, 16.66], [-1.5, 4.02, 16.45], [-3.73, 5.0, 17.01], [-0.74, 1.58, 17.33], [-4.59, 3.34, 17.33], [-4.43, 6.65, 17.54], [-1.53, 5.84, 18.08], [-3.0, 2.94, 18.08], [-7.51, 2.01, 6.89], [-6.13, 5.39, 6.89], [-8.35, 6.41, 7.5], [-5.29, 3.03, 7.5], [-4.55, 4.72, 7.37], [-4.54, 1.34, 7.37], [-6.04, 0.65, 8.22], [-7.6, 4.03, 8.22], [-5.25, 5.04, 9.15], [-8.39, 1.66, 9.14], [-6.05, 2.68, 9.92], [-7.59, 6.06, 9.92], [-6.83, 0.99, 9.9], [-6.82, 4.37, 9.9], [-8.34, 3.67, 10.72], [-5.3, 0.28, 10.72], [-7.56, 1.34, 11.58], [-6.08, 4.72, 11.58], [-8.3, 5.72, 12.39], [-5.34, 2.33, 12.39], [-4.55, 4.03, 12.39], [-4.55, 0.64, 12.39], [-6.08, 6.73, 13.22], [-7.57, 3.3, 13.16], [-5.29, 4.4, 14.05], [-8.34, 0.97, 14.07], [-6.03, 1.98, 14.88], [-7.59, 5.37, 14.76], [-6.82, 0.29, 14.94], [-6.83, 3.66, 14.82], [-8.37, 2.94, 15.6], [-5.25, 6.46, 15.73], [-7.54, 0.68, 16.66], [-6.04, 4.06, 16.45], [-8.29, 5.0, 17.01], [-5.27, 1.58, 17.44], [-0.02, 3.33, 17.33], [-9.03, 6.65, 17.51], [-6.05, 5.89, 18.09], [-7.49, 2.92, 18.01], [-1.49, 5.74, 31.47], [-3.01, 3.48, 31.54], [-2.24, 1.23, 30.32], [-3.78, 5.74, 30.32], [-3.01, 3.48, 28.9], [-1.5, 5.74, 28.93], [-3.76, 5.74, 27.54], [-2.26, 1.23, 27.54], [-1.5, 5.74, 26.18], [-3.01, 3.48, 26.18], [-2.25, 1.23, 24.81], [-3.77, 5.74, 24.81], [-3.01, 3.49, 23.44], [-1.5, 5.75, 23.45], [-3.78, 5.74, 22.08], [-2.26, 1.23, 22.09], [-1.48, 5.68, 20.75], [-3.0, 3.49, 20.64], [-2.2, 1.15, 19.44], [-3.79, 5.82, 19.37], [-4.53, 1.23, 31.47], [-6.04, 5.73, 31.54], [-5.28, 3.48, 30.32], [-6.81, 1.23, 30.32], [-6.04, 5.74, 28.9], [-4.53, 1.23, 28.93], [-6.8, 1.23, 27.54], [-5.29, 3.48, 27.54], [-4.53, 1.23, 26.18], [-6.05, 5.74, 26.18], [-5.29, 3.48, 24.81], [-6.8, 1.23, 24.81], [-6.04, 5.73, 23.45], [-4.53, 1.23, 23.44], [-6.79, 1.23, 22.1], [-5.27, 3.47, 22.06], [-4.53, 1.24, 20.71], [-6.07, 5.66, 20.67], [-5.32, 3.51, 19.25], [-6.78, 1.17, 19.47], [-7.56, 3.48, 31.47], [-9.08, 1.23, 31.54], [-8.31, 5.73, 30.32], [-0.75, 3.48, 30.32], [-9.08, 1.23, 28.9], [-7.56, 3.48, 28.93], [-0.73, 3.48, 27.54], [-8.32, 5.73, 27.54], [-7.56, 3.48, 26.18], [-9.08, 1.23, 26.18], [-8.32, 5.74, 24.81], [-0.74, 3.48, 24.81], [-9.08, 1.24, 23.43], [-7.56, 3.48, 23.44], [-0.75, 3.5, 22.06], [-8.31, 5.73, 22.08], [-7.57, 3.5, 20.71], [-9.07, 1.27, 20.74], [-8.38, 5.89, 19.34], [-0.7, 3.42, 19.23]], "largest_force_eV_per_A": 0.016}, "run_times": ["structure search with the learned potential PET-MAD and D3 (140 atoms): 327 s on 16 vCPUs (AMD EPYC).", "r²SCAN+rVV10 relaxation of a slab in our DFT code, 7 runs (60 to 140 atoms): 78 to 549 s each on 16 vCPUs (AMD EPYC, Intel Xeon).", "r²SCAN+rVV10 single point of a slab in our DFT code, 3 runs (140 atoms): 286 to 314 s each on 60 vCPUs (AMD EPYC, Intel Xeon).", "r²SCAN+rVV10 single point of a slab in our DFT code, 4 runs (60 to 80 atoms): 121 to 430 s each on 16 vCPUs (AMD EPYC, Intel Xeon)."]}